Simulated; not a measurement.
{"formula": "CaMnCl4", "space_group": "P2/m", "property": "effective masses", "method": {"name": "r²SCAN+U+rVV10 without spin–orbit coupling or phonons, as the bare bands' conductivity masses, averaged over each edge's carriers at 300 K", "program": "The DFT code and BoltzTraP2 26.3.1", "known_error": "We have no test on magnets, whose masses depend strongly on the functional and the U."}, "notes": ["The layers lie in the bc plane.", "A carrier's mass is the harmonic mean over directions.", "The distance to the next band is the least at one k-point, among the states within 0.1 eV of the edge.", "The moments are held in their order, which a real crystal may have lost at 300 K. Another order, even of nearly the same energy, can halve or double a heavy mass.", "Values are capped at 50 mₑ. A heavier mass is only rough, and the interpolation's noise can make it far too light.", "These masses can depend strongly on the U, and with the same U two codes differed by a quarter in one of our tests. Real carriers in such a crystal may hop as small polarons, which are left out.", "The remaining notes are on the crystal's structure and ground state.", "In our tests on five chlorides and bromides, the gap in r²SCAN with a U was up to 1.5 eV too narrow.", "r²SCAN+U+rVV10 can choose the wrong magnetic order, or give one to a crystal that really has none."], "caution": "The crystal's structure or ground state is in some doubt; see the notes after the results.", "structure": {"cell": {"a": 5.808, "b": 3.864, "c": 6.716, "beta": 90.28}, "sites": [["Ca", "1a", 0, 0, 0], ["Mn", "1f", 0, 0.5, 0.5], ["Cl", "2m", 0.2374, 0, 0.3507], ["Cl", "2n", 0.2468, 0.5, 0.8156]], "relaxed_in": "r²SCAN+U+rVV10 (U = 1.7 eV on Mn)", "starting_structure": "a calculated one from the Alexandria database"}, "values": {"electron_mass_mₑ": 2.1, "electron_masses_by_direction_mₑ": {"along b": 0.75, "along [10−1]": 10, "at 9° from [101]": "over 50"}, "electron_mass_within_layers_mₑ": 1.4, "electron_density_of_states_mass_mₑ": 3.8, "effective_density_of_conduction_states_at_300_K_per_cm3": 1.8e+20, "distance_to_the_next_conduction_band_of_its_spin_eV": 0.39, "hole_mass_mₑ": 2.8, "hole_masses_by_direction_mₑ": {"along b": 1.4, "along [101]": 2.8, "at 8° from [10−1]": "over 50"}, "hole_mass_within_layers_mₑ": 2.2, "hole_density_of_states_mass_mₑ": 9.6, "effective_density_of_valence_states_at_300_K_per_cm3": 7.5e+20, "distance_to_the_next_valence_band_of_its_spin_eV": 0.0}, "ground_state": {"method": "r²SCAN+U+rVV10", "program": "dft", "energy_above_hull_meV_per_atom": 33, "magnetic_order": "antiferromagnetic", "kind_of_order_is_decided_in_this_method": false}, "notes_on_the_results": {"notes": ["Electrons: 0.75 mₑ along b, 10.2 along [10−1] and 120 at 9° from [101], with a harmonic mean of 2.09. Within the layers the mass runs from 0.75 mₑ along b to 16.2 along c, with a harmonic mean of 1.44. Their density-of-states mass, with all bands and valleys, is 3.75 mₑ. At the edge's own wavevector, the next band of its spin lies 0.50 eV higher. Among the states within 0.1 eV of the edge, that vertical distance falls to about 0.39 eV.", "Holes: 1.44 mₑ along b, 2.81 along [101] and 170 at 8° from [10−1], with a harmonic mean of 2.84. Within the layers the mass runs from 1.44 mₑ along b to 4.86 along c, with a harmonic mean of 2.22. Their density-of-states mass, with all bands and valleys, is 9.62 mₑ. At the edge's own wavevector, the next band of its spin lies 0.10 eV lower. Among the states within 0.1 eV of the edge, that vertical distance falls to zero.", "The magnetic cell is twice as large as the crystal's primitive cell. That folds the bands, so the next band can be the same one, brought from another wavevector.", "The remaining notes are on the crystal's structure and ground state.", "The magnetic order is undecided, since the lowest states are too close to rank with confidence.", "The gap depends on the order: in r²SCAN+U+rVV10 and on the same k-points, another state, with a net moment of 5.0 μB per formula unit, has a gap that is 0.11 eV narrower."]}, "run_times": {"this_property": ["r²SCAN+U+rVV10 single point with band energies, 5 runs (12 atoms, 150 k-points, spin-polarised): from 18 s (bands at 56 k-points) to 90 s (bands at 267 k-points) on 16 vCPUs (Intel Xeon), summing to 4.1 min.", "BoltzTraP2, band interpolation and Boltzmann transport (12 atoms, 8 bands, 579 irreducible k-points): 7 s on 4 vCPUs (AMD EPYC).", "Together these used 66 vCPU-minutes."]}}